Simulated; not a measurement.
{"material": "amorphous In₂Ti₂O₇ on 4H-SiC", "family": "amorphous insulators on GaN and silicon carbide", "design": {"channel": "4H-SiC", "host": "Ti", "guest": "In", "share": 0.5, "nitrogen": 0}, "what": "one cell of amorphous In₂Ti₂O₇", "formula": "In20Ti20O70", "method": "Quenched from the melt with the learned potential PET-MAD, which also gave the vibrations, and relaxed with its cell in r²SCAN (our DFT code). The gap with vibrations is from one snapshot, so its difference from the gap at rest is noisy. A gap is at Γ. It passes over one filled level for every 20 anions, and up to as many empty ones that are spread over fewer than ten atoms. The optical permittivity is from r²SCAN in VASP.", "check_against_measurements": {"summary": "Barriers for holes were compared with 18 photoemission values from three groups, mostly of simple oxides on GaN. A change of insulator within one group's values was 0.63 eV off, against 1.03 eV for predicting no change, but among the metal oxides alone it was hardly better than predicting no change. Barriers for electrons failed the same check (1.6 eV off, no better than no change), and oxynitrides, the interface's own dipole and the other properties are unchecked.", "properties": {"barrier for holes": {"bar": "missed, with an error in a change of 0.63 eV, where 0.5 was allowed and predicting no change gives 1.03", "least_change_taken_as_resolved": "0.65 eV"}}, "failed": {"barrier for electrons": "an error in a change of 1.63 eV, against a bar of 0.50 and 1.60 for predicting no change"}}, "known_limit": "Against 12 measured cases on GaN and SiC, ten of this method's conduction edges were within about 0.8 eV, as often high as low. MgO's was about 3 eV too low, and that of an oxide of Al and Ti 1.5 eV too high. So a change in the barrier for electrons between insulators was no better than predicting none.", "caveats": ["By our own rule, a cell is partly crystallised if its cations' strongest Bragg peak is over half a perfect crystal's. Glassy ones have 0.15 to 0.4 of it, and some lie between.", "The hybrid's gaps of these glasses can miss those of real films by about 2 eV either way. Silica's is 9.9 eV against a measured 8.9 (Afanas'ev and Stesmans, 2000), and MgO's barriers on GaN are 2.3 eV for holes and 0.1 for electrons, against a measured 1.2 and 2.8 (Supardan and colleagues, 2019)."], "quench_ps": 14.7, "partly_crystallised": false, "density_g_cm3": 5.169, "optical_permittivity_zz": 4.522, "gap_ev": {"r2scan": 3.009, "hse06": 4.017, "dielectric_dependent_pbe0": 4.49, "dielectric_dependent_pbe0_with_vibrations": 4.147}, "cations": {"In": {"anions_around": 5.75, "median_bond_angstrom": 2.179}, "Ti": {"anions_around": 5.4, "median_bond_angstrom": 1.915}}, "largest_force_left_ev_angstrom": 0.259, "structure_from_learned_potential": {"lattice_angstrom": [[11.232, 0.0, 0.0], [0.0, 11.232, 0.0], [0.0, 0.0, 11.232]], "sites_fractional": [["Ti", 0.6562, 0.6734, 0.1204], ["O", 0.7952, 0.9692, 0.1286], ["O", 0.075, 0.3025, 0.5835], ["Ti", 0.8973, 0.6846, 0.8683], ["In", 0.1161, 0.1516, 0.9008], ["Ti", 0.5718, 0.7656, 0.8628], ["O", 0.7334, 0.5921, 0.4975], ["In", 0.192, 0.5174, 0.2249], ["In", 0.5702, 0.64, 0.5766], ["O", 0.3246, 0.417, 0.3054], ["In", 0.3102, 0.4896, 0.4914], ["O", 0.448, 0.9471, 0.0796], ["O", 0.8877, 0.5198, 0.3131], ["In", 0.6861, 0.4068, 0.5274], ["In", 0.3209, 0.8761, 0.9412], ["In", 0.0732, 0.9237, 0.7025], ["O", 0.8424, 0.5202, 0.8191], ["O", 0.7316, 0.9829, 0.3562], ["In", 0.1764, 0.6719, 0.7103], ["O", 0.3236, 0.5656, 0.663], ["O", 0.9995, 0.7408, 0.761], ["O", 0.9993, 0.8882, 0.1511], ["O", 0.2613, 0.5329, 0.0476], ["Ti", 0.8534, 0.9013, 0.2664], ["O", 0.0901, 0.6682, 0.22], ["O", 0.6593, 0.5752, 0.2724], ["In", 0.0919, 0.726, 0.3993], ["O", 0.013, 0.9916, 0.8777], ["O", 0.7603, 0.5717, 0.0589], ["O", 0.2908, 0.189, 0.4393], ["O", 0.5047, 0.4961, 0.4756], ["O", 0.5116, 0.8368, 0.2933], ["O", 0.4873, 0.6107, 0.1359], ["O", 0.5855, 0.3843, 0.1322], ["Ti", 0.639, 0.1739, 0.3444], ["Ti", 0.6835, 0.4895, 0.844], ["O", 0.9674, 0.0119, 0.3206], ["O", 0.2158, 0.3088, 0.8975], ["O", 0.1579, 0.217, 0.2497], ["O", 0.1801, 0.7919, 0.0167], ["In", 0.9861, 0.4048, 0.4332], ["O", 0.2145, 0.864, 0.3298], ["O", 0.3834, 0.264, 0.1182], ["O", 0.9097, 0.7707, 0.3849], ["Ti", 0.1883, 0.1862, 0.5865], ["Ti", 0.6994, 0.1618, 0.6532], ["O", 0.693, 0.3391, 0.3475], ["O", 0.5404, 0.0719, 0.4507], ["Ti", 0.4387, 0.1914, 0.5272], ["O", 0.6651, 0.8077, 0.5102], ["In", 0.1025, 0.4476, 0.9609], ["O", 0.1323, 0.7807, 0.5672], ["O", 0.6265, 0.4907, 0.6958], ["In", 0.7692, 0.4283, 0.1877], ["O", 0.3229, 0.3211, 0.605], ["O", 0.4892, 0.9141, 0.8516], ["Ti", 0.0034, 0.2517, 0.1802], ["O", 0.8025, 0.2401, 0.7519], ["O", 0.0066, 0.6087, 0.9774], ["O", 0.7418, 0.7526, 0.7975], ["O", 0.9417, 0.2559, 0.3322], ["O", 0.4378, 0.4206, 0.9115], ["O", 0.2599, 0.0552, 0.9754], ["In", 0.3039, 0.4071, 0.7688], ["O", 0.8659, 0.4097, 0.5691], ["O", 0.1297, 0.523, 0.4214], ["O", 0.1169, 0.4964, 0.7721], ["O", 0.7635, 0.1713, 0.5029], ["O", 0.5871, 0.601, 0.9152], ["In", 0.9245, 0.0935, 0.476], ["Ti", 0.0491, 0.7442, 0.0769], ["Ti", 0.9289, 0.9764, 0.02], ["Ti", 0.3252, 0.2372, 0.2807], ["O", 0.6743, 0.3388, 0.9208], ["O", 0.7889, 0.0878, 0.9485], ["In", 0.5134, 0.4578, 0.2898], ["Ti", 0.5891, 0.9135, 0.4126], ["O", 0.6358, 0.8082, 0.0157], ["In", 0.7641, 0.8689, 0.6569], ["O", 0.9062, 0.8075, 0.9753], ["In", 0.1537, 0.0349, 0.312], ["O", 0.6529, 0.0149, 0.6861], ["O", 0.4838, 0.2608, 0.3583], ["O", 0.2474, 0.8521, 0.7612], ["In", 0.9581, 0.386, 0.7223], ["Ti", 0.3636, 0.8037, 0.362], ["O", 0.0672, 0.3987, 0.1408], ["In", 0.4128, 0.9137, 0.6787], ["O", 0.1094, 0.0728, 0.4944], ["O", 0.33, 0.0744, 0.2362], ["O", 0.0148, 0.1232, 0.0728], ["O", 0.4266, 0.8641, 0.4984], ["O", 0.1495, 0.1053, 0.7206], ["O", 0.5194, 0.7549, 0.7011], ["O", 0.8512, 0.2939, 0.0937], ["Ti", 0.7949, 0.6464, 0.3582], ["O", 0.5751, 0.2626, 0.6066], ["O", 0.7568, 0.7606, 0.2274], ["O", 0.3271, 0.6514, 0.3787], ["Ti", 0.4138, 0.5733, 0.9988], ["Ti", 0.816, 0.2424, 0.9304], ["In", 0.6296, 0.0009, 0.0489], ["O", 0.6207, 0.1283, 0.2007], ["O", 0.9115, 0.9668, 0.6176], ["O", 0.9765, 0.2988, 0.8886], ["Ti", 0.5124, 0.3079, 0.0125], ["O", 0.5193, 0.1486, 0.978], ["O", 0.4, 0.7072, 0.914], ["O", 0.3748, 0.0891, 0.6299], ["Ti", 0.38, 0.0914, 0.0754]]}, "structure_after_r2scan": {"lattice_angstrom": [[10.973, -0.097, -0.249], [-0.097, 11.052, -0.078], [-0.249, -0.078, 11.594]], "sites_fractional": [["Ti", 0.672, 0.6989, 0.1478], ["O", 0.7889, 0.9732, 0.1008], ["O", 0.0726, 0.3071, 0.5777], ["Ti", 0.914, 0.6762, 0.8768], ["In", 0.1201, 0.1469, 0.8871], ["Ti", 0.599, 0.7382, 0.8723], ["O", 0.6832, 0.6097, 0.5257], ["In", 0.1882, 0.5259, 0.2273], ["In", 0.5039, 0.6185, 0.5964], ["O", 0.3172, 0.4041, 0.2922], ["In", 0.297, 0.4261, 0.4886], ["O", 0.4574, 0.9445, 0.0827], ["O", 0.906, 0.6199, 0.4182], ["In", 0.6666, 0.4121, 0.5241], ["In", 0.3368, 0.8509, 0.9427], ["In", 0.0798, 0.9054, 0.7099], ["O", 0.844, 0.5149, 0.8214], ["O", 0.7279, 0.0352, 0.3218], ["In", 0.1881, 0.657, 0.7022], ["O", 0.3331, 0.5443, 0.6524], ["O", 0.0193, 0.7265, 0.7777], ["O", 0.0138, 0.918, 0.1539], ["O", 0.2855, 0.5301, 0.0591], ["Ti", 0.8615, 0.9537, 0.2441], ["O", 0.0706, 0.6707, 0.2286], ["O", 0.6688, 0.5836, 0.3002], ["In", 0.0651, 0.7331, 0.4057], ["O", 0.0133, 0.9846, 0.8694], ["O", 0.7822, 0.595, 0.1097], ["O", 0.2866, 0.2093, 0.439], ["O", 0.4832, 0.4762, 0.465], ["O", 0.4918, 0.8394, 0.3059], ["O", 0.5075, 0.6417, 0.1365], ["O", 0.5602, 0.4186, 0.1383], ["Ti", 0.6299, 0.1832, 0.3088], ["Ti", 0.6855, 0.4529, 0.8284], ["O", 0.9413, 0.0996, 0.2838], ["O", 0.2271, 0.3002, 0.8977], ["O", 0.1404, 0.2193, 0.2617], ["O", 0.2018, 0.7878, 0.0443], ["In", 0.9761, 0.4305, 0.447], ["O", 0.2093, 0.8597, 0.3527], ["O", 0.3771, 0.2499, 0.1167], ["O", 0.9415, 0.8786, 0.3744], ["Ti", 0.1776, 0.1783, 0.5775], ["Ti", 0.7022, 0.1625, 0.6583], ["O", 0.6941, 0.3321, 0.3533], ["O", 0.5432, 0.0451, 0.4393], ["Ti", 0.4394, 0.161, 0.5081], ["O", 0.7043, 0.8353, 0.489], ["In", 0.1234, 0.4454, 0.9586], ["O", 0.1201, 0.767, 0.5746], ["O", 0.5977, 0.4687, 0.6952], ["In", 0.7577, 0.4286, 0.1967], ["O", 0.3239, 0.2925, 0.6234], ["O", 0.5081, 0.8989, 0.8624], ["Ti", 0.9979, 0.2627, 0.1804], ["O", 0.7701, 0.28, 0.7646], ["O", 0.0241, 0.6062, 0.9884], ["O", 0.7637, 0.7558, 0.8191], ["O", 0.9243, 0.3691, 0.2861], ["O", 0.447, 0.4063, 0.9193], ["O", 0.2559, 0.0334, 0.9626], ["In", 0.3198, 0.3922, 0.7735], ["O", 0.8527, 0.4228, 0.5725], ["O", 0.1429, 0.5167, 0.4226], ["O", 0.1307, 0.489, 0.7742], ["O", 0.8058, 0.1582, 0.5476], ["O", 0.6193, 0.5764, 0.913], ["In", 0.9165, 0.0326, 0.4822], ["Ti", 0.0581, 0.7505, 0.0873], ["Ti", 0.9306, 0.9856, 0.0032], ["Ti", 0.3146, 0.2324, 0.2673], ["O", 0.6731, 0.3297, 0.9443], ["O", 0.7881, 0.0829, 0.9216], ["In", 0.4849, 0.5109, 0.2828], ["Ti", 0.6194, 0.9172, 0.3767], ["O", 0.6485, 0.7978, 0.0174], ["In", 0.7428, 0.8566, 0.6695], ["O", 0.9243, 0.8055, 0.9873], ["In", 0.1281, 0.0209, 0.2936], ["O", 0.64, 0.0141, 0.6882], ["O", 0.4732, 0.2274, 0.3436], ["O", 0.2648, 0.8344, 0.7642], ["In", 0.9558, 0.3847, 0.7183], ["Ti", 0.3558, 0.7878, 0.3761], ["O", 0.0856, 0.392, 0.1239], ["In", 0.4338, 0.9022, 0.6841], ["O", 0.1026, 0.0675, 0.4753], ["O", 0.2984, 0.0641, 0.2195], ["O", 0.0035, 0.1387, 0.0481], ["O", 0.4073, 0.7764, 0.5283], ["O", 0.1441, 0.0958, 0.7082], ["O", 0.5657, 0.7596, 0.7041], ["O", 0.8435, 0.2991, 0.0891], ["Ti", 0.7566, 0.6828, 0.4083], ["O", 0.5769, 0.245, 0.5811], ["O", 0.7341, 0.8057, 0.2696], ["O", 0.3364, 0.6375, 0.3188], ["Ti", 0.4382, 0.5565, 0.0099], ["Ti", 0.8261, 0.2429, 0.9367], ["In", 0.6216, 0.9981, 0.0008], ["O", 0.6169, 0.1825, 0.1582], ["O", 0.9084, 0.9321, 0.6322], ["O", 0.9793, 0.2946, 0.8755], ["Ti", 0.5217, 0.2934, 0.0275], ["O", 0.498, 0.1422, 0.9626], ["O", 0.418, 0.6781, 0.9061], ["O", 0.3701, 0.0521, 0.5984], ["Ti", 0.3675, 0.0786, 0.0721]]}, "run_times": ["r²SCAN and HSE06 on the channel's crystal in our DFT code (8 atoms): 8 s on 16 vCPUs (Intel Xeon).", "melt, quench and vibrations of the glass with PET-MAD, 6 runs (110 atoms): 2,303 to 4,123 s each on 4 vCPUs (AMD EPYC).", "r²SCAN relaxation of the glass in our DFT code, 6 runs (110 atoms): 194 to 642 s each on 16 vCPUs (AMD EPYC).", "levels of the glass in our DFT code, once with HSE06 and twice with dielectric-dependent PBE0, 6 runs (110 atoms): 297 to 494 s each on 16 vCPUs (AMD EPYC).", "melt and quench of the insulator on the channel with PET-MAD, 10 runs (279 atoms): 996 to 2,407 s each on 16 vCPUs (AMD EPYC, Intel Xeon).", "r²SCAN relaxation of the stack in our DFT code, 10 runs (375 atoms): 235 to 937 s each on 16 vCPUs (Intel Xeon)."]}